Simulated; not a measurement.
{"reaction": "Si(iPr)(NMe2)3 → SiH(NMe2)3 + propene", "what": "β-Hydride elimination from iPr in tris(dimethylamino)(isopropyl)silane, in the gas", "ligands": {"iPr": "isopropyl", "NMe2": "dimethylamido"}, "about": "Each species is calculated as one uncharged molecule in vacuum, in its lowest form found, whatever its form in a real solid, liquid or vapour. Molecules are chosen to fill series, and some have never been made.", "series": ["β-Hydride elimination from iPr in M(iPr)(NMe2)3, in the gas", "β-Hydride elimination from X in Si(NMe2)3X, in the gas", "β-Hydride elimination from iPr in Si(iPr)Z3, in the gas"], "method": {"program": "The DFT code, in Gaussian basis sets, with all electrons and scalar relativity (X2C).", "structures": "Shapes, conformers and spins were searched with the learned potential OrbMol-v2. The lowest few of each spin were then relaxed in PBE0-D3(BJ), which also gave the harmonic vibrations. That used x2c-TZVPPall on C and H, and the energies' basis on other atoms.", "energies": "Single points on those structures, each with a search for lower electronic states, in x2c-TZVPPall (quadruple zeta from K on) with added diffuse functions, and with no counterpoise correction. Open shells are unrestricted, and so is a singlet where that lowers it. Each species has the spin that is lowest in ωB97M-V, which is the main method. ωB97M(2) is a double hybrid.", "CCSD(T)": "On restricted Hartree–Fock orbitals, in x2c-TZVPPall, plus MP2's change on going to x2c-QZVPPall with added diffuse functions. Hf to Hg instead have cc-pwCVTZ-PP and cc-pwCVQZ-PP, with core potentials. The valence is correlated, with any shells just under it, and the rest is frozen. It isn't extrapolated to a complete basis.", "thermal_terms": "An ideal gas at 1 bar, of rigid rotors with PBE0-D3(BJ)'s unscaled harmonic vibrations. The entropy of modes under about 100 cm⁻¹ is damped by Grimme's formula. Only one conformer counts, so entropies and free energies of floppy molecules are rough. All the methods share these terms, and the spin–orbit shift.", "charges_and_bond_orders": "Intrinsic charges and spin populations come from the DFT code's own form of intrinsic atomic orbitals, and bond orders are Wiberg–Mayer indices in similar orbitals.", "spin_orbit_coupling": "Only degenerate radicals' first-order lowering is counted, from their PBE0 orbitals, or for a free atom from the DFT code's built-in PBE atom."}, "check_against_measurements": "This kind of step is unchecked, as the check had no such case. On 16 measured enthalpies of reductive elimination (of H2, CH4, SiH4 or a halogen, mostly from groups 13 and 14), ωB97M-V is off by a mean of 11 kJ/mol (3.7%), and passes the marks that were set beforehand.", "check_of_the_search": "Of 139 random reactions that were searched again, with 2.5 times the effort and other random starts, 0 of 263 species and 2 of 32 saddles came out over 4 kJ/mol lower. The largest fall in a barrier was 41 kJ/mol (13%). The reaction enthalpies moved by a mean of 0.1 kJ/mol (0.04%). That leaves out 1 whose repeat hadn't ended.", "products_less_reactants": {"enthalpy_at_298_K_kJ_per_mol": {"ωB97M-V": 116.3, "PBE0-D3(BJ)": 121.8, "r²SCAN-D4": 113.9, "ωB97M(2)": 114.3, "CCSD(T)": 110.8}, "agreement": "The 5 values agree on its sign. They span 11 kJ/mol, or 9% of ωB97M-V's.", "its_parts_kJ_per_mol": {"ωB97M-V electronic energy": 130.7, "spin–orbit shift": 0.0, "PBE0-D3(BJ) zero-point energy": -16.1, "heating to 298 K": 1.7}, "PBE0-D3(BJ)_entropy_at_298_K_J_per_mol_K": 189, "ωB97M-V_Gibbs_energy_at_1_bar_kJ_per_mol": {"298 K": 60, "500 K": 22, "700 K": -16}, "D3(BJ)_dispersion's_part_of_PBE0's_value_kJ_per_mol": 26.8}, "barrier": {"path": "One step, in the reactant's spin, in which a hydrogen moves from the ligand's β carbon to the centre, through a four-membered ring. No other mechanism was searched, and one may be faster.", "search": "It's the lowest found in 40 tries with the learned potential OrbMol-v2, refined in PBE0-D3(BJ). Only the potential's own saddle, which lies close by, was followed downhill to both sides.", "check_against_measurements": "This reaction counts as unchecked, as the check had too few cases like it. A check on 9 measured activation energies (of β-hydride elimination from alkyls of B, Al and Ga, and of the decay of SiH4, Si2H6 and GeH4) missed its marks, as only 5 gave a saddle in PBE0. With ωB97M-V added for such saddles, 9 of the same cases give one, and ωB97M-V is off by a mean of 10 kJ/mol (6.3%), and most on Si2H6, whose saddle lies under its products. Its changes between like molecules are 83% off, and too few are clear for a verdict.", "from_the_separate_reactants_to_the_saddle_without_tunnelling": {"enthalpy_at_298_K_kJ_per_mol": {"ωB97M-V": 356.7, "PBE0-D3(BJ)": 344.6, "r²SCAN-D4": 334.5, "ωB97M(2)": 359.1, "CCSD(T)": 357.1}, "agreement": "The 5 values agree on its sign. They span 25 kJ/mol, or 7% of ωB97M-V's.", "its_parts_kJ_per_mol": {"ωB97M-V electronic energy": 368.8, "spin–orbit shift": 0.0, "PBE0-D3(BJ) zero-point energy": -9.7, "heating to 298 K": -2.4}, "PBE0-D3(BJ)_entropy_at_298_K_J_per_mol_K": -12, "ωB97M-V_Gibbs_energy_at_1_bar_kJ_per_mol": {"298 K": 360, "500 K": 362, "700 K": 365}, "D3(BJ)_dispersion's_part_of_PBE0's_value_kJ_per_mol": -1.6}, "saddle_in_PBE0-D3(BJ)": {"imaginary_wavenumber_cm⁻¹": 592, "breaking": [{"bond": "C–H", "length_Å": 1.702, "order": 0.2}, {"bond": "Si–C", "length_Å": 2.301, "order": 0.28}], "forming": [{"bond": "Si–H", "length_Å": 1.598, "order": 0.45}], "moving_hydrogen's_intrinsic_charge_e": -0.19, "centre's_intrinsic_charge_e": 1.33, "atoms_Å": "Si 0.000 0.000 0.000; C -2.205 -0.669 -0.353; C -1.481 -1.760 0.078; C -1.564 -2.321 1.462; H -2.396 -0.516 -1.408; H -2.883 -0.158 0.322; H -1.341 0.797 -0.347; H -1.080 -2.409 -0.689; H -1.988 -1.597 2.161; H -2.197 -3.214 1.486; H -0.580 -2.609 1.840; C 1.481 -2.369 -0.389; N 1.286 -1.154 0.357; C 2.433 -0.852 1.176; H 2.517 -2.445 -0.745; H 1.281 -3.272 0.206; H 0.847 -2.404 -1.275; H 3.357 -0.861 0.577; H 2.574 -1.584 1.985; H 2.344 0.135 1.623; C -0.257 1.340 -2.480; N 0.520 0.530 -1.576; C 1.820 0.263 -2.147; H 0.258 2.282 -2.713; H -0.427 0.822 -3.435; H -1.226 1.586 -2.047; H 1.743 -0.328 -3.070; H 2.325 1.202 -2.408; H 2.453 -0.273 -1.448; C 0.141 0.297 2.818; N -0.005 0.866 1.504; C -0.499 2.218 1.557; H -0.802 0.354 3.382; H 0.900 0.830 3.407; H 0.432 -0.749 2.760; H -1.499 2.281 2.012; H 0.171 2.850 2.153; H -0.561 2.645 0.556"}}, "rates": {"method": "Transition-state theory for this one path, with no tunnelling or recrossing. It's capped where the step or its reverse would outrun the collisions of hard spheres 5 Å across. It's the forward rate alone, in the high-pressure limit, so a small molecule at a reactor's pressure can be far slower, and a surface far faster. The rates aren't checked against measurements, and an error of 10 kJ/mol changes one 8-fold at 300 °C. The methods share their entropies, whose error can be tenfold too, and isn't in the spread.", "200 °C": {"log10_of_the_rate_per_s": {"ωB97M-V": -27.0, "PBE0-D3(BJ)": -25.6, "r²SCAN-D4": -24.5, "ωB97M(2)": -27.3, "CCSD(T)": -27.0}, "spread_across_methods_in_powers_of_ten": 2.7, "in_ωB97M-V": {"set_by": "the saddle", "ΔH_kJ_per_mol": 356, "log10_of_the_prefactor_of_exp(−ΔH/RT)_per_s": 12.3}}, "300 °C": {"log10_of_the_rate_per_s": {"ωB97M-V": -20.0, "PBE0-D3(BJ)": -18.9, "r²SCAN-D4": -18.0, "ωB97M(2)": -20.3, "CCSD(T)": -20.1}, "spread_across_methods_in_powers_of_ten": 2.2, "in_ωB97M-V": {"set_by": "the saddle", "ΔH_kJ_per_mol": 355, "log10_of_the_prefactor_of_exp(−ΔH/RT)_per_s": 12.4}}, "400 °C": {"log10_of_the_rate_per_s": {"ωB97M-V": -15.1, "PBE0-D3(BJ)": -14.2, "r²SCAN-D4": -13.4, "ωB97M(2)": -15.3, "CCSD(T)": -15.2}, "spread_across_methods_in_powers_of_ten": 1.9, "in_ωB97M-V": {"set_by": "the saddle", "ΔH_kJ_per_mol": 355, "log10_of_the_prefactor_of_exp(−ΔH/RT)_per_s": 12.4}}}, "species": [{"species": "Si(iPr)(NMe2)3", "name": "tris(dimethylamino)(isopropyl)silane", "formula": "C9H25N3Si", "spin": "singlet", "starts_relaxed": {"by the learned potential": 32, "by DFT, until clearly higher": 2}, "in_PBE0-D3(BJ)": {"bonds_to_the_centre": [{"ligand": "iPr", "count": 1, "distances_Å": {"Si–C": 1.888}, "bond_order": 0.81, "relaxed_force_constant_N_per_m": 266, "ligand's_intrinsic_charge_e": -0.29}, {"ligand": "NMe2", "count": 3, "distances_Å": {"Si–N": 1.73}, "bond_order": 0.81, "relaxed_force_constant_N_per_m": 378, "ligand's_intrinsic_charge_e": -0.37}], "angles_degrees": {"C–Si–N": [108, 113], "N–Si–N": [105, 116]}, "centre's_charge_e": {"intrinsic": 1.39, "Bader": 3.06}, "dipole_moment_D": 0.46, "highest_filled_level_eV": -5.72, "orbital_gap_eV": 5.46, "zero_point_energy_kJ_per_mol": 901.9, "entropy_at_298_K_J_per_mol_K": 568, "strongest_harmonic_infrared_bands_[cm⁻¹,km/mol]": [[1019, 351], [1239, 193], [2971, 208], [2977, 392], [3010, 307]], "atoms_Å": "Si 0.000 0.000 0.000; C -2.768 0.186 -0.452; C -1.666 -0.853 -0.242; C -1.999 -1.717 0.975; H -3.741 -0.298 -0.579; H -2.845 0.846 0.415; H -2.589 0.816 -1.325; H -1.635 -1.503 -1.124; H -2.057 -1.103 1.878; H -2.970 -2.206 0.852; H -1.253 -2.491 1.157; C 1.161 -2.508 -0.313; N 1.194 -1.212 0.314; C 2.526 -0.843 0.724; H 1.814 -2.561 -1.197; H 1.495 -3.288 0.383; H 0.151 -2.765 -0.634; H 3.232 -0.830 -0.120; H 2.918 -1.551 1.466; H 2.527 0.150 1.176; C -0.127 0.680 -2.694; N 0.291 1.027 -1.361; C 1.397 1.953 -1.362; H -0.474 1.567 -3.240; H 0.690 0.236 -3.284; H -0.947 -0.037 -2.676; H 2.270 1.555 -1.900; H 1.118 2.897 -1.849; H 1.707 2.182 -0.343; C 0.268 0.563 2.713; N 0.033 1.040 1.374; C -0.471 2.389 1.347; H -0.642 0.614 3.327; H 1.034 1.165 3.220; H 0.605 -0.473 2.696; H -1.400 2.487 1.927; H 0.254 3.093 1.780; H -0.678 2.700 0.324"}}, {"species": "SiH(NMe2)3", "name": "tris(dimethylamino)silane (3DMAS)", "formula": "C6H19N3Si", "spin": "singlet", "starts_relaxed": {"by the learned potential": 32, "by DFT, until clearly higher": 3}, "in_PBE0-D3(BJ)": {"bonds_to_the_centre": [{"ligand": "H", "count": 1, "distances_Å": {"Si–H": 1.49}, "bond_order": 0.85, "relaxed_force_constant_N_per_m": 272, "ligand's_intrinsic_charge_e": -0.19}, {"ligand": "NMe2", "count": 3, "distances_Å": {"Si–N": 1.72}, "bond_order": 0.83, "relaxed_force_constant_N_per_m": 409, "ligand's_intrinsic_charge_e": -0.37}], "angles_degrees": {"H–Si–N": [104, 118], "N–Si–N": [106, 120]}, "centre's_charge_e": {"intrinsic": 1.27, "Bader": 3.05}, "dipole_moment_D": 0.65, "highest_filled_level_eV": -5.84, "orbital_gap_eV": 5.58, "zero_point_energy_kJ_per_mol": 676.4, "entropy_at_298_K_J_per_mol_K": 493, "strongest_harmonic_infrared_bands_[cm⁻¹,km/mol]": [[1024, 388], [1248, 169], [1331, 208], [2979, 543], [3016, 316]], "atoms_Å": "Si 0.000 0.000 0.000; H -1.024 0.821 -0.705; C -0.105 -2.627 0.868; N -0.744 -1.541 0.170; C -1.816 -1.969 -0.690; H -0.821 -3.164 1.503; H 0.692 -2.250 1.511; H 0.335 -3.361 0.178; H -1.476 -2.673 -1.464; H -2.604 -2.472 -0.115; H -2.267 -1.111 -1.192; C 1.424 1.523 1.830; N 0.462 0.478 1.583; C -0.320 0.158 2.751; H 0.942 2.440 2.196; H 2.155 1.215 2.589; H 1.965 1.768 0.916; H -1.063 -0.602 2.516; H -0.846 1.041 3.141; H 0.318 -0.223 3.560; C 1.340 0.556 -2.359; N 1.406 0.160 -0.977; C 2.662 -0.445 -0.613; H 2.116 1.296 -2.594; H 1.482 -0.294 -3.043; H 0.372 1.007 -2.580; H 2.868 -1.353 -1.198; H 3.498 0.248 -0.779; H 2.662 -0.717 0.443"}}, {"species": "propene", "name": "propene", "formula": "C3H6", "smiles": "C=CC", "spin": "singlet"}], "run_times": ["search over shapes, conformers and spins, with the learned potential OrbMol-v2, 3 runs (9 to 38 atoms): 18 to 354 s each on 4 vCPUs (AMD EPYC).", "PBE0-D3(BJ) relaxations and vibrations, in the DFT code, 2 runs (29 to 38 atoms): 75 to 370 s each on 16 vCPUs (AMD EPYC).", "single points in four functionals, with PBE0's charges and bond orders, in the DFT code, 3 runs (29 to 38 atoms): 69 to 239 s each on 16 vCPUs (AMD EPYC).", "PBE0-D3(BJ) relaxations and vibrations, in the DFT code (9 atoms): 12 s on 4 vCPUs (AMD EPYC).", "single points in four functionals, with PBE0's charges and bond orders, in the DFT code (9 atoms): 27 s on 4 vCPUs (AMD EPYC).", "CCSD(T) in a triple-zeta basis, and MP2 in a quadruple-zeta one, in the DFT code, 3 runs (29 to 38 atoms): 32 to 83 s each on one H200.", "CCSD(T) in a triple-zeta basis, and MP2 in a quadruple-zeta one, in the DFT code (9 atoms): 7 s on 8 vCPUs (AMD EPYC).", "search for the saddle point, with the learned potential OrbMol-v2 (38 atoms): 2,119 s on 4 vCPUs (AMD EPYC).", "PBE0-D3(BJ) saddle search and vibrations, in the DFT code (38 atoms): 232 s on 16 vCPUs (AMD EPYC)."]}